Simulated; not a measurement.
{"property": "capture of carriers at a defect's level", "host": "Hf₀.₅Zr₀.₅O₂ in hafnia's polar orthorhombic form, with Hf and Zr in alternate (001) planes", "formula": "HfZrO4", "space_group": "Pc", "defect": "F on a site of O next to Y on a site of Zr", "symbol": "F_O–Y_Zr", "level": "(0/-1)", "lies_on": "site 1 of O's 4 kinds (1 Hf and 2 Zr at a mean 2.11 Å in the crystal)", "method": "Every value is calculated by DFT, and not measured, in our plane-wave PAW DFT code. Each is under its method's name: the screened hybrid HSE06; DD-r²SCAN, which is r²SCAN with a share of 1/ε∞ = 0.205 of unscreened exact exchange; the middle-range hybrid HISS; or plain r²SCAN, whose gap is too narrow. The cell has 144 sites, on r²SCAN's lattice, with one mean-value k-point and smooth cutoffs centred on 510 eV (HSE06 and HISS) and 570 eV (DD-r²SCAN and r²SCAN). Each charge's start came from a search of many sites, shapes and spins in r²SCAN and HSE06, on an earlier build. HSE06 relaxed those starts. To find two states that a downhill path joins, one charge's structure is then given the other charge and relaxed. Each method relaxed both states at those spins, and followed each along the line through the minima, with closed shells kept unpolarised. Lower electronic states were searched for at both minima's structures, and not at the other points. The points take a looser SCF tolerance than the default, which moved a test's energy by under 0.2 meV. Where the carrier leaves its orbital on the defect, the difference of the two curves is extended as a straight line. Levels have Kumagai and Oba's correction (Phys. Rev. B 89, 195205), and count from that method's own band edges. The ions beyond the cell are added, as a second vibration that a point charge displaces, to the relaxation energies, Huang–Rhys factors, light, barriers and cross-sections. Cross-sections follow Alkauskas, Yan and Van de Walle (Phys. Rev. B 90, 075202), on each method's anharmonic curves. All take HSE06's electron–phonon coupling with the bands within 26 meV of the edge, uncorrected for the cell's charge, and a point charge's Sommerfeld factor at HSE06's harmonic mean mass. That analysis is by our own code. There is no spin–orbit coupling, dispersion term, vibrational entropy or narrowing of the gap by vibrations.", "lab_check": {"result": "This kind missed most of the marks that were set before it was compared with measurements. Only its levels passed. The figures are HSE06's, mostly for Si, Ge and GaN, and no gate oxide or silicon nitride was checked.", "levels": "Passed in HSE06 and DD-r²SCAN, and missed in the other two. 55 of 57 were found, and missed by 0.13 eV on average (10% of the gap), and by up to 0.67. DD-r²SCAN's missed by 0.13, HISS's by 0.18 and r²SCAN's by 0.28. Differences within a host missed by 0.14 eV, which is 90% of their mean size, though those over 0.2 eV had the right sign in 93% of pairs. The only three in oxides (Ga₂O₃ and ZnO) were all about 0.4 eV too shallow (34 to 71% of their depth). HSE06's gaps of GaN and AlN are 8% too narrow, and the other hybrids' 5 to 16% too wide. Oxides' gaps may be further off.", "relaxation_energies": "Missed. 20 were too large by 0.17 eV on average (53% of the measured mean), as an offset and not a factor, and the other hybrids' were larger still. In GaN about 0.07 eV of that comes from how the measured ones are defined. Changes within a host were good to 28%, and those over 0.1 eV had the right sign in 96% of pairs. Ten phonon energies were 37% too low, largely as they leave out the ions beyond the cell.", "light": "Missed. All 16 energies were too low, by 0.45 eV on average (17%; DD-r²SCAN's missed by 12% and HISS's by 11%) and by up to 1.3 in ZnO, though changes over 0.2 eV within a host all had the right sign. Ten widths in GaN were within 11% on average, but their order was unreliable.", "cross_sections": "Missed badly. 30 of 44 got a value. The 16 that release under three times their relaxation energy were off by a median factor of 10, and by up to 10⁵. The other 14 were off by a median factor of about 6,000, and by up to 10¹⁰ or more, nearly all too low, as were all 7 at attractive centres.", "barriers": "Missed. The cross-sections' own had a value for only 11, which missed by 0.02 eV on average, or as much as their size. Of the 16 classical barriers on the curves, 8 were under 0.1 eV, and the rest were 0.12 to 2.3 eV. So a high barrier or a small cross-section here doesn't show that the real capture is slow."}, "known_error": "A random sample, of 69 levels of 25 defects, was repeated in HSE06 in a cell about twice as large, at one k-point. In gaps over 2 eV the levels moved by 0.3% of the gap on average, the relaxation energies by 1.5% of their mean and the barriers by 5% of theirs. In narrower gaps those were 1.3%, 7% and 27%, the last mostly in a few cases. Cross-sections typically moved under twofold, but at worst by over 10⁵ (in Ge). By the later, fuller set of those repeats, about one in nine distances between the minima, and one in seven Huang–Rhys factors, moved by 10% or more. Searching 26 crossings in all coordinates changed their barriers by about 20% of their mean, and lowered 5 by over 0.1 eV. In a small cell, VASP's HSE06 repeated 172 sums of the two relaxation energies to 0.3% of their mean in the wider gaps, and to 0.5% in the narrower. In one more it ended in another electronic state, and was 55% higher. A barrier that rests on an extended curve is rough. Searching 61 defects again, with three times the random moves, found a lower state at 7 of their 183 stable charges (4%).", "definitions": "Q is the mass-weighted distance along the straight line from the higher charge's minimum (x = 0) to the lower's (x = 1). A charge's relaxation energy is its energy at the other's structure above its own minimum. Its phonon energy is from the cell's curvature along Q about that minimum, and its Huang–Rhys factor counts the phonons in its relaxation. A barrier on the curves is the least classical energy at which the two states meet, with the carrier at its band's edge. Tunnelling or a crossing off the line can make a real activation energy far lower, and a repulsive centre's field adds to it. Marcus's is (released − λ)²/4λ, for the mean relaxation energy λ, where the two are within twofold. A capture is inverted if it releases more than the final charge's relaxation energy. Light's energies are vertical ones, between the level and that band's edge. They're given where they lie in the gap and both charges keep the carrier on the defect, and don't show that it glows. A width is at half height, for a Gaussian. It takes one vibration along the line for all those in the cell, and so is narrower than they would give wherever soft and stiff ones both take part. A cross-section is for direct capture by many phonons alone, into one final structure, and is the coefficient over √(3kT/m), with the density-of-states mass. It leaves out capture through excited or hydrogen-like states, other vibrations, Auger capture and light, so a real one can be far larger. The carrier is taken to be in its band, though many oxides trap holes by themselves. A host's atom between the sites, with an empty site beside it, has sometimes just swung aside by about 1 Å, with its bonds whole. A small v is a vacancy.", "notes_with_values_in_HSE06_unless_they_name_another_method": ["In this host HSE06 traps a hole with no defect, about 0.35 eV from its band's edge. So a defect binds one only by as much as its level is deeper than that.", "Some of these results are doubtful; see the notes after them."], "band_gap_eV": {"HSE06": 5.62, "DD-r²SCAN": 6.33, "HISS": 6.49, "r²SCAN": 4.47}, "level_above_valence_band_eV": {"HSE06": 5.35, "DD-r²SCAN": 5.75, "HISS": 6.02, "r²SCAN": 4.51}, "distance_between_the_minima_u½Å": {"HSE06": 1.96, "DD-r²SCAN": 1.87, "HISS": 1.67, "r²SCAN": 1.68}, "longest_move_of_an_atom_Å": {"HSE06": 0.19, "DD-r²SCAN": 0.18, "HISS": 0.15, "r²SCAN": 0.16}, "part_of_each_relaxation_energy_from_ions_beyond_the_cell_eV": 0.29, "states": [{"charge": 0, "net_spin_μB": 0, "structure_in_HSE06": "One F lies on a 3-fold site of O, with 1 Zr at 2.14 Å, 1 Hf at 2.25 Å, 1 Y at 2.35 Å and 2 O at 2.58 to 2.63 Å. One Y lies on a 7-fold site of Zr, with 7 O at 2.15 to 3.06 Å and 1 F at 2.35 Å. Those two atoms are 2.35 Å apart.", "relaxation_energy_eV": {"HSE06": 1.02, "DD-r²SCAN": 1.04, "HISS": 1.06, "r²SCAN": 0.81}, "phonon_energy_meV": {"HSE06": 40, "DD-r²SCAN": 43, "HISS": 49, "r²SCAN": 39}, "Huang_Rhys_factor": {"HSE06": 22.0, "DD-r²SCAN": 21.0, "HISS": 19.0, "r²SCAN": 17.0}}, {"charge": -1, "net_spin_μB": 1, "structure_in_HSE06": "One F lies on a 3-fold site of O, with 1 Zr at 2.19 Å, 1 Hf at 2.21 Å, 1 Y at 2.34 Å and 5 O at 2.57 to 2.83 Å. One Y lies on a 7-fold site of Zr, with 7 O at 2.14 to 3.05 Å and 1 F at 2.34 Å. Those two atoms are 2.34 Å apart.", "relaxation_is_a_rough_one_from_an_extended_curve_in": "HSE06, DD-r²SCAN, HISS and r²SCAN", "relaxation_energy_eV": {"HSE06": 0.83, "DD-r²SCAN": 0.89, "HISS": 0.91, "r²SCAN": 0.46}, "phonon_energy_meV": {"HSE06": 36, "DD-r²SCAN": 39, "HISS": 46, "r²SCAN": 28}, "Huang_Rhys_factor": {"HSE06": 18.0, "DD-r²SCAN": 19.0, "HISS": 17.0, "r²SCAN": 9.7}}], "electron_capture": {"reaction": "F_O–Y_Zr(0) + e⁻ → F_O–Y_Zr(-1)", "centre": "neutral", "energy_released_eV": {"HSE06": 0.27, "DD-r²SCAN": 0.58, "HISS": 0.47, "r²SCAN": -0.05}, "barrier_rests_on_an_extended_curve_in": "HSE06, DD-r²SCAN, HISS and r²SCAN", "barrier_on_the_curves_eV": {"DD-r²SCAN": 0.03, "HISS": 0.06}, "Marcus's_barrier_eV": {"HSE06": 0.12, "DD-r²SCAN": 0.04, "HISS": 0.07, "r²SCAN": 0.18}, "absorbed_light_that_frees_the_carrier_eV": {"HSE06": 1.29, "DD-r²SCAN": 1.63, "HISS": 1.53, "r²SCAN": 0.76}, "direct_multiphonon_cross_section_at_300_K_cm²": {"HSE06": 8.2e-16, "DD-r²SCAN": 1.2e-14, "HISS": 3.1e-15, "r²SCAN": 1.2e-16}, "its_range_among_the_hybrids_in_decades": 1.2, "in_HSE06": {"coupling_eV_per_u½Å": 0.057, "coupling_taken_at": "F_O–Y_Zr(-1)", "Sommerfeld_factor_at_300_K": 1.0, "coefficient_at_300_K_cm³_per_s": 7.1e-09, "cross_section_cm²": {"150 K": 4e-16, "450 K": 1.3e-15}, "its_activation_energy_near_300_K_eV": 0.03}}, "hole_capture": {"reaction": "F_O–Y_Zr(-1) + h⁺ → F_O–Y_Zr(0)", "centre": "attractive", "energy_released_eV": {"HSE06": 5.35, "DD-r²SCAN": 5.75, "HISS": 6.02, "r²SCAN": 4.51}, "barrier_on_the_curves_eV": {"HSE06": "over 2.5", "DD-r²SCAN": "over 2.5", "HISS": "over 2.5", "r²SCAN": "over 2.5"}, "Marcus's_barrier_eV": {"HSE06": "over 2.5", "DD-r²SCAN": "over 2.5", "HISS": "over 2.5", "r²SCAN": "over 2.5"}, "emitted_light_eV": {"HSE06": 4.33, "DD-r²SCAN": 4.71, "HISS": 4.96, "r²SCAN": 3.71}, "its_width_at_0_K_eV": {"HSE06": 0.56, "DD-r²SCAN": 0.57, "HISS": 0.58, "r²SCAN": 0.54}, "doubts_on_the_cross_section": "In HSE06 the capture releases over three times its relaxation energy, where one vibration gives far too little, and other routes usually take over. An attractive centre often captures much faster through its hydrogen-like states.", "direct_multiphonon_cross_section_at_300_K_cm²": {"HSE06": "under 1e-24", "DD-r²SCAN": "under 1e-24", "HISS": "under 1e-24", "r²SCAN": "under 1e-24"}, "in_HSE06": {"coupling_eV_per_u½Å": 0.013, "coupling_taken_at": "F_O–Y_Zr(-1)", "Sommerfeld_factor_at_300_K": 9.0}}, "agreement_between_methods": {"the_level_lies": {"in the gap's upper half": "HSE06, DD-r²SCAN and HISS", "outside the gap": "r²SCAN"}, "the_lower_barrier_on_the_curves_is": {"the electron's": "HSE06, DD-r²SCAN, HISS and r²SCAN"}, "the_electron's_capture_is": {"not inverted": "HSE06, DD-r²SCAN, HISS and r²SCAN"}, "the_hole's_capture_is": {"inverted": "HSE06, DD-r²SCAN, HISS and r²SCAN"}, "range_of_λ_among_the_hybrids_as_percent_of_its_mean": 6}, "atoms_in_HSE06": {"orbital_that_takes_the_carrier": "By Löwdin's projections at x = 0.5 and one k-point, which can make like atoms differ, it has 50% on Zr1 (mostly d) and 12% on Zr2 (mostly d), and 23% on the half of the atoms that is furthest from the defect.", "bonds_and_near_distances_that_change_most_Å_from_0_to_-1": ["O10–Hf4 2.291 → 2.139", "Zr1–O8 2.251 → 2.402", "Zr1–O9 2.093 → 2.174", "O10–Zr1 2.116 → 2.181", "O9–Hf2 2.285 → 2.222", "Zr1–O7 2.150 → 2.207"], "columns": "atom | place at x = 0, in Å from the defect's middle | move to x = 1, in Å | moments at x = 0 and 1, in μB | Bader charges likewise", "nearest_atoms": ["F1 | -0.97 0.53 -0.41 | 0.00 -0.01 -0.02 | 0.00 0.01 | -0.83 -0.83", "Y1 | 0.97 -0.53 0.41 | -0.01 0.01 0.00 | 0.00 0.00 | 2.28 2.28", "Zr1 | -1.84 2.30 0.40 | -0.08 -0.02 0.05 | 0.00 0.50 | 2.75 2.40", "O1 | 1.75 1.28 -0.44 | 0.00 0.01 0.00 | 0.00 0.00 | -1.38 -1.39", "O2 | 2.33 -1.60 1.70 | 0.00 0.00 -0.01 | 0.00 0.00 | -1.40 -1.40", "Hf1 | -1.46 -0.61 -2.28 | -0.01 0.01 0.01 | 0.00 0.00 | 2.78 2.78", "O3 | 0.24 0.54 2.27 | 0.00 -0.01 0.01 | 0.00 0.00 | -1.39 -1.39", "O4 | -0.25 -1.88 -0.98 | 0.01 -0.01 0.01 | 0.00 0.00 | -1.41 -1.41", "O5 | 2.53 -1.59 -0.95 | 0.01 0.00 0.01 | 0.00 0.00 | -1.39 -1.39", "O6 | -0.41 -1.91 1.67 | 0.00 0.00 0.00 | 0.00 0.00 | -1.39 -1.40", "O7 | -3.51 1.19 -0.36 | -0.02 -0.10 -0.11 | 0.00 0.03 | -1.37 -1.37", "O8 | -0.22 3.15 -0.92 | 0.03 0.05 -0.03 | 0.00 0.01 | -1.39 -1.39", "O9 | -0.40 3.19 1.64 | 0.05 0.00 0.02 | 0.00 0.02 | -1.39 -1.40", "Hf2 | 1.20 2.17 2.91 | -0.01 0.01 -0.01 | 0.00 0.00 | 2.77 2.77", "O10 | -3.02 3.55 1.63 | 0.05 0.14 0.11 | 0.00 0.05 | -1.38 -1.42", "Hf3 | -4.07 2.16 2.90 | 0.01 0.02 -0.01 | 0.00 0.08 | 2.78 2.73", "Hf4 | -1.42 4.55 2.92 | 0.01 0.00 0.00 | 0.00 0.03 | 2.78 2.76", "Zr2 | -4.43 4.56 0.35 | 0.03 -0.06 0.01 | 0.00 0.10 | 2.74 2.68"]}, "curves_in_HSE06": {"columns": "x | Q in u½Å | the cell's energy in eV above its own minimum, of F_O–Y_Zr(0) | of F_O–Y_Zr(-1). Brackets mark a point that the curve leaves out, as one charge's electrons are changing their state there or before it, and a dash one that wasn't obtained.", "points": ["-1.84 | -3.62 | 2.612 | (2.791)", "-1.36 | -2.68 | 1.407 | (1.620)", "-0.90 | -1.76 | 0.603 | (0.846)", "-0.44 | -0.86 | 0.141 | (0.408)", "0.00 | 0.00 | 0.000 | (0.269)", "0.25 | 0.49 | 0.046 | (0.238)", "0.50 | 0.98 | 0.184 | 0.132", "0.75 | 1.47 | 0.414 | 0.036", "1.00 | 1.96 | 0.735 | 0.000", "1.50 | 2.95 | 1.658 | 0.164", "1.95 | 3.83 | 2.795 | 0.614", "2.41 | 4.74 | 4.288 | 1.409", "2.90 | 5.68 | 6.176 | 2.607"]}, "host_crystal": {"primitive_cell_Å": ["0.0000 5.0511 0.0000", "-0.0077 0.0000 5.0781", "5.2654 0.0000 -0.0080"], "supercell_matrix": [[-2, 1, -1], [1, -2, -1], [-1, -2, 1]], "nearest_image_Å": 12.5, "means_over_directions_in_r²SCAN": {"optical_permittivity": 4.88, "static_permittivity": 23.6, "mean_longitudinal_optical_phonon_meV": 83}, "masses_of_one_band_and_valley_in_HSE06": {"electron": {"density_of_states": 1.8, "harmonic_mean": 1.8}, "hole": {"density_of_states": 2.5, "harmonic_mean": 1.7}}}, "notes_on_the_results": {"notes_with_values_in_HSE06_unless_they_name_another_method": ["This F_O–Y_Zr(0) lies 0.11 eV above the lowest that was found at that charge, and so is metastable. The level between the two charges' lowest states is at 5.46 eV from the valence band's edge.", "F_O–Y_Zr(-1) is never the lowest charge (a negative U), by at least 0.02 eV: 0 and -2 are equal at 5.44 eV from the valence band's edge.", "In r²SCAN the level lies outside the gap, so one of the two charges would give up its carrier to a band."]}, "run_times": ["HSE06 relaxation and search for lower electronic states in our DFT code, 4 runs (144 atoms): 30 to 46 s each on one H100.", "HSE06 in our DFT code: both charges' relaxations, the points of both curves, and the searches for lower electronic states (144 atoms): 234 s on one H100.", "HSE06 relaxation of the perfect supercell, and band edges in the primitive cell, in our DFT code (144 atoms): 24 s on one H200.", "HSE06 electron–phonon couplings with the band edges in our DFT code (144 atoms): 120 s on one H100.", "DD-r²SCAN in our DFT code: both charges' relaxations, the points of both curves, and the searches for lower electronic states (144 atoms): 324 s on one H100.", "DD-r²SCAN relaxation of the perfect supercell, and band edges in the primitive cell, in our DFT code (144 atoms): 31 s on one H200.", "HISS in our DFT code: both charges' relaxations, the points of both curves, and the searches for lower electronic states (144 atoms): 320 s on one H100.", "HISS relaxation of the perfect supercell, and band edges in the primitive cell, in our DFT code (144 atoms): 34 s on one H200.", "r²SCAN in our DFT code: both charges' relaxations, the points of both curves, and the searches for lower electronic states (144 atoms): 1,193 s on 32 vCPUs (Intel Xeon 6975P-C).", "r²SCAN relaxation of the perfect supercell, and band edges in the primitive cell, in our DFT code (144 atoms): 30 s on 32 vCPUs (AMD EPYC)."]}